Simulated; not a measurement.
{"formula": "Zr5Pb3O", "space_group": "P6_3/mcm", "property": "Bader charges", "method": {"name": "r²SCAN, with Bader's analysis of the density", "program": "our DFT code", "known_error": "In our tests on over 100 crystals, our DFT code's and VASP's mean charges of an element differed by 0.01 e in the median, and by about 0.3 e at most, in perchlorates, where our DFT code's match a calculation with all the electrons."}, "notes": ["Sites are numbered by element in the order of the structure's list, and are given only where an element's atoms differ by 0.05 e or more.", "A Bader charge is not an oxidation state: in a salt it's usually smaller, and in an alloy it also counts how the atoms share the space.", "Our own script averages the atoms' charges, and gives any maximum of the density on a bond between two like atoms of a non-metal or metalloid to those atoms.", "Electrons between the atoms, as in an electride, count as an atom's unless the density has a maximum there.", "The values leave out spin–orbit coupling."], "structure": {"cell": {"a": 8.554, "c": 5.826}, "sites": [["Zr", "4d", "1/3", "2/3", 0], ["Zr", "6g", 0.2262, 0, 0.25], ["Pb", "6g", 0.5989, 0, 0.25], ["O", "2b", 0, 0, 0]], "relaxed_in": "r²SCAN", "starting_structure": "a calculated one from the Open Quantum Materials Database"}, "values": {"mean_charges_e": {"Zr": 1.24, "Pb": -1.57, "O": -1.47}, "charges_of_unlike_sites_e": {"Zr1": 1.06, "Zr2": 1.36}, "mean_basin_volumes_Å3": {"Zr": 16.6, "Pb": 29.8, "O": 12.0}}, "ground_state": {"method": "r²SCAN", "program": "our DFT code", "energy_above_hull_meV_per_atom": 39, "magnetic_order": "none"}, "run_times": {"this_property": ["Our DFT code, r²SCAN single point with Bader charges (18 atoms, 324 k-points): 17 s on 16 vCPUs (AMD EPYC)."]}}